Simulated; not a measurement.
{"formula": "SrZrO3", "space_group": "C2/m", "property": "orbital make-up of the electronic states", "method": {"name": "r²SCAN, with Löwdin's projections of the states", "program": "our DFT code", "known_error": "In our tests on 61 crystals, our DFT code and VASP agreed within 0.05 eV on a centre and 1 point on a share nine times in ten, but another choice of orbitals often changes a share by 10 to 60% of itself, and typically moves a centre by 0.1 eV, or by 0.3 for an early metal's d and 0.7 for a metal's p."}, "notes": ["Our DFT code projects the states on free atoms' orbitals, made orthogonal by Löwdin's method, and our own script averages over energy, so counts and shares are approximate.", "A shell's centre is the mean energy of the middle 80% of its filled states, over all its element's atoms, and its marks are the means around their 10% and 90% points. Its count includes its share of the bonds, so a formally empty shell has one too.", "What a shell has below the lowest energy that is counted, as in the 2s bands of N, O and F, is left out, so its count can be short.", "Energies are from the valence-band top, and states are counted down to −12 eV. A shell may have gaps between its marks, so its centre is a mean and needn't be a level. Weight in a distant band can pull a mark far out, and the centre too.", "The shares of the highest filled and the lowest empty state are means over any states that are degenerate with them. Those within 0.3 eV can differ, since a flatter band nearby can outweigh that state.", "The rest of the states lies in shells that aren't named, such as most elements' outer s, or in no orbital, as between the atoms. At the lowest empty state it is so large that the named shells are a poor description. Most metals' empty p shells aren't projected on, so their neighbours' counts and shares take in part of that weight.", "The empty d shell of Sr is projected on for the shares, and not for the counts.", "The d shell of Sr is wide enough to take in part of the neighbours' states, so its weight in the filled states can be too high.", "The remaining notes are on the crystal's structure and ground state.", "The gap in r²SCAN is typically 20 to 30% too narrow, by our tests."], "structure": {"cell": {"a": 11.801, "b": 3.872, "c": 6.754, "beta": 96.29}, "sites": [["Sr", "4i", 0.1311, 0, 0.3748], ["Zr", "4i", 0.3726, 0, 0.0909], ["O", "4i", 0.1734, 0, 0.9927], ["O", "4i", 0.3353, 0, 0.3737], ["O", "4i", 0.4569, 0, 0.8128]], "relaxed_in": "r²SCAN", "starting_structure": "a calculated one from the Alexandria database"}, "values": {"filled_shells": {"Zr 4d": {"electrons_per_atom": 1.8, "centre_eV": -2.69, "lower_mark_eV": -3.7, "upper_mark_eV": -1.2}, "O 2p": {"electrons_per_atom": 5.1, "centre_eV": -1.63, "lower_mark_eV": -3.3, "upper_mark_eV": -0.4}}, "shares_within_0.3_eV_of_the_valence_band_top_percent": {"O 2p": 93, "Sr 4d": 3, "Zr 4d": 1, "the rest": 3}, "shares_within_0.3_eV_of_the_conduction_band_bottom_percent": {"Zr 4d": 38, "Sr 4d": 24, "O 2p": 6, "the rest": 32}, "shares_of_the_highest_filled_state_percent": {"O 2p": 96, "Sr 4d": 2, "the rest": 3}, "shares_of_the_lowest_empty_state_percent": {"Sr 4d": 16, "Zr 4d": 2, "O 2p": 1, "the rest": 81}}, "ground_state": {"method": "r²SCAN", "program": "our DFT code", "energy_above_hull_meV_per_atom": 109, "magnetic_order": "none"}, "notes_on_the_results": {"notes": ["The remaining notes are on the crystal's structure and ground state.", "The crystal lies 109 meV per atom above another structure of this formula, a measured one (COD 1528398) in space group Pnma."]}, "run_times": {"this_property": ["Our DFT code, r²SCAN single point with density of states, 2 runs (10 atoms, 196 k-points, 2,025-point k-mesh for the density of states): 24 to 26 s each on 16 vCPUs (AMD EPYC).", "Of these, the runs added for the analysis of the shells (methods run: r²SCAN) used 6.4 vCPU-minutes.", "Of these, the runs added for the analysis of the band edges (methods run: r²SCAN) used 6.9 vCPU-minutes.", "A calculation may also rest on runs that weren't added for it."]}}